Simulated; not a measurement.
{"property": "formation energy and charge levels of a defect in a 2D semiconductor or insulator", "host": "monolayer SnSe (puckered)", "formula": "SnSe", "defect": "Si on a site of Se", "symbol": "Si_Se", "series": ["Atoms on a site of Se, in monolayer SnSe, with what is put in changing", "Monolayers with Si on the site of an anion, with the host changing"], "method": "Plane-wave PAW DFT in our DFT code, on a free-standing monolayer that repeats only in its plane, with no symmetry and no vibrations. r²SCAN+rVV10 made 90 rough relaxations in a cell of 48 sites at one k-point, from different sites, remade bonds, random moves and net spins, and from the lowest neutral shapes among 120 relaxations in a learned potential. The search had no starts from the learned potential PET-MAD. In 3,051 other cases its starts gave a neutral form over 0.1 eV (4% of a typical gap) below the other first starts' in 1.0%, and such a form of another defect in 2.4%. That test covered only neutral states. r²SCAN+rVV10 relaxed the lowest few at each charge in the main cell of 100 sites at Γ, and HSE06, which has no dispersion here, relaxed the lowest few of those, and each charge's shape at the next. r²SCAN+rVV10 also tried HSE06's lowest. rev-vdW-DF2 relaxed only r²SCAN+rVV10's lowest, or failing that HSE06's. Each of these three functionals has its own lattice, which is held. Forces were brought under 0.025 eV/Å. The charges from −2 to +2 were tried. The screened hybrid is a single point on HSE06's structure. It is r²SCAN with a share of exact exchange that follows the sheet's calculated screening, from 7% at short range to 100% at long range. Spin–orbit coupling is only in the values that name it, which are single points with any moment along the normal. Each listed charge's lowest state in the main cell was tested by our DFT code's search for lower electronic states. A charged cell is corrected to a lone defect by our own form of the dielectric-slab correction (after Komsa and others, Phys. Rev. X 4, 031044), with r²SCAN+rVV10's static polarisabilities and the far atoms' potentials. The large cell has 196 sites.", "lab_check_and_known_error": "This kind missed its lab check for levels, sites and ionisation energies, and passed it for the type of doping. The levels were measured by tunnelling in Mo and W dichalcogenides on substrates, while these sheets are free, and are themselves uncertain by 0.1 to 0.35 eV. With spin–orbit shifts added, HSE06's one-electron levels missed 21 measured depths by 0.30 eV on average (14% of the gap, against a mark of 10%), mostly by being shallower, and ordered 87% of clearly different pairs rightly. Its charge transition levels missed 12 by 0.29 eV (15%), the screened hybrid's by 0.27 (14%), and both ordered only 55% rightly. HSE06 had the measured type of doping in 24 of 26 cases, and the site, shape or spin in 10 of 14, some of them measured on thicker crystals, and two hosts' ionisation energies missed by 3% on average. Before doubtful measurements were set aside those were 25 of 29, 10 of 15 and, for three hosts, 6%. No formation energy was checked against a measurement. In r²SCAN+rVV10, and mostly in Mo and W dichalcogenides, a cell about twice as large moved formation energies and levels by 0.02 eV on average (under 1% of the mean energy or gap), though a shallow carrier's can move by 0.2. In that functional VASP repeated 49 formation energies to 0.02 eV on average (0.7% of their mean size), and 99 levels to under 0.01 eV (0.3% of the gap). In 59 cases from across this kind, a search with three times the starts found an HSE06 state that was over 0.1 eV lower (4% of a typical gap) at 10 of 195 charges, by up to 0.85 eV, though at none in a Mo or W dichalcogenide.", "definitions": "A defect counts as named while its guests stay near their sites and no other atom leaves its own by most of a bond. Other defects of the same atoms, such as swaps, weren't searched in full. Charge transition levels are thermodynamic, between the lowest shapes and spins found at each charge, and include the weakly screened energy of charging a sheet in vacuum. Of the band gaps, only the screened hybrid's and G₀W₀'s have that energy too, so a level just beyond another method's edge (a negative depth) can be inside a free sheet's gap. The screened hybrid's depths can be a few tenths of an eV too large, as its gap is mostly wider than G₀W₀'s and lacks spin–orbit coupling. A substrate or a dielectric would narrow the gap, and make donors and acceptors shallower. A carrier spreads over the cell if its mean weight on the outer half of the atoms is over 60% of that on all. A charge that is only such a carrier isn't counted, and a method that doesn't hold a charge has no value for its levels. A defect that is positive at mid-gap acts as a donor, and one that is negative as an acceptor, while a neutral one may still be a deep trap. There two charges are given where a level lies within 0.1 eV, and a neutral defect's spread carrier counts as given up. The screening length is 2π times the in-plane polarisability. One-electron levels are Kohn–Sham eigenvalues above that method's valence band, aligned by the far atoms with no charge correction. They're among the ten bands on either side of the last filled one, less those that spread over the cell. Without spin or spin–orbit coupling each holds two electrons. HSE06's solid reservoirs have r²SCAN+rVV10's cells, which are scaled to its own minimum unless they hold layers, chains or molecules. In a limit that is rich in one of the host's elements, the monolayer sets the other's, and no further compound is considered. A method in which the monolayer is unstable against its elements has no such limits. Heights count from the bent sheet, and nearest atoms are in Å from the defect's middle, with z along the normal. Moments are Hirshfeld's. A small v is a vacancy.", "notes": ["Si_Se(+2) fits the model of its charge poorly, so its correction is less sure.", "In HSE06 the charge +2 is stable over less than 0.15 eV, which is within the method's error.", "In HSE06 and the screened hybrid the charge +1 is stable over less than 0.15 eV, which is within the method's error."], "host_values": {"lattice_constants_Å": {"HSE06": [4.196, 4.51], "r²SCAN+rVV10": [4.168, 4.492], "rev-vdW-DF2": [4.267, 4.393]}, "bonds_in_HSE06_Å": {"Sn–Se": [2.69, 2.82]}, "band_gap_eV": {"HSE06": 1.6, "screened hybrid": 2.19, "r²SCAN+rVV10": 1.39, "rev-vdW-DF2": 1.01, "r²SCAN+rVV10 with spin–orbit coupling": 1.3, "G₀W₀ from r²SCAN, on HSE06's structure": 2.22}, "valence_band_from_the_vacuum_eV": {"HSE06": -4.77, "screened hybrid": -5.08, "r²SCAN+rVV10": -4.65, "rev-vdW-DF2": -4.53, "r²SCAN+rVV10 with spin–orbit coupling": -4.64}, "static_screening_length_in_r²SCAN+rVV10_Å": 116.7, "carriers_trapped_by_the_perfect_sheet": {"about": "In the same cells and methods, the sheet with no defect was searched for a pair of holes or of electrons that traps itself, from joined atoms and broken bonds, and in HSE06 for a single carrier, from a few distortions. A positive depth means that they are lower trapped than in the band, and a negative one that the state is metastable. No barrier to trapping was calculated, and none of this was checked against a measurement.", "states": [{"carriers": "two electrons", "structure_in_HSE06": "Of the host's atoms, these have drawn together: Se–Sn from 3.37 to 2.87 Å, Se–Sn from 3.37 to 2.95 Å and Sn–Sn from 4.20 to 3.13 Å. Of the host's atoms, these have drawn apart: Se–Sn from 2.82 to 3.43 Å (×2). The sheet bends by 0.4 Å across the cell.", "transition": "(0/-2)", "below_the_conduction_band_eV": {"HSE06": -0.22, "screened hybrid": 0.1, "r²SCAN+rVV10": -0.31}}]}, "formation_energy_eV_per_formula_unit": {"HSE06": -0.79, "r²SCAN+rVV10": -0.65, "rev-vdW-DF2": -0.69}}, "formation_energy_when_neutral_eV": {"from diamond-structure Si and solid Se (P3_121)": {"HSE06": 2.87, "r²SCAN+rVV10": 2.93, "rev-vdW-DF2": 2.64, "r²SCAN+rVV10 in the large cell": 3.0}, "on the two limits": "They are lower bounds, since a guest's own compounds with the host's elements may form first, which can raise them by several eV.", "Sn-rich, with Si from diamond-structure Si": {"HSE06": 2.08, "r²SCAN+rVV10": 2.28, "rev-vdW-DF2": 1.95}, "Se-rich, with Si from diamond-structure Si": {"HSE06": 2.87, "r²SCAN+rVV10": 2.93, "rev-vdW-DF2": 2.64}}, "charge_with_the_Fermi_level_at_mid_gap": {"HSE06": "0", "screened hybrid": "0 or -1", "r²SCAN+rVV10": "0 or -1", "rev-vdW-DF2": "0"}, "charges_stable_within_the_gap": {"HSE06": [2, 1, 0, -1, -2], "screened hybrid": [2, 1, 0, -1, -2]}, "charge_transition_levels": [{"transition": "(+2/+1)", "caution": "Some of these results are doubtful; see the notes after them.", "from_the_vacuum_eV": {"HSE06": -4.63, "screened hybrid": -4.75, "r²SCAN+rVV10": -4.74, "rev-vdW-DF2": -4.75, "r²SCAN+rVV10 with spin–orbit coupling": -4.75, "r²SCAN+rVV10 in the large cell": -4.73}, "above_the_valence_band_eV": {"HSE06": 0.14, "screened hybrid": 0.34, "r²SCAN+rVV10": -0.09, "rev-vdW-DF2": -0.21, "r²SCAN+rVV10 with spin–orbit coupling": -0.11, "r²SCAN+rVV10 in the large cell": -0.08}, "below_the_conduction_band_eV": {"HSE06": 1.46, "screened hybrid": 1.86, "r²SCAN+rVV10": 1.47, "rev-vdW-DF2": 1.23, "r²SCAN+rVV10 with spin–orbit coupling": 1.41, "r²SCAN+rVV10 in the large cell": 1.47}, "notes_on_the_results": {"caution": ["At the charge +2 the same atoms were 0.3 eV lower as another defect, in r²SCAN+rVV10's rough search, which isn't counted."]}}, {"transition": "(+1/0)", "from_the_vacuum_eV": {"HSE06": -4.56, "screened hybrid": -4.63, "r²SCAN+rVV10": -4.51, "rev-vdW-DF2": -4.52, "r²SCAN+rVV10 with spin–orbit coupling": -4.52, "r²SCAN+rVV10 in the large cell": -4.49}, "above_the_valence_band_eV": {"HSE06": 0.21, "screened hybrid": 0.45, "r²SCAN+rVV10": 0.14, "rev-vdW-DF2": 0.01, "r²SCAN+rVV10 with spin–orbit coupling": 0.12, "r²SCAN+rVV10 in the large cell": 0.16}, "below_the_conduction_band_eV": {"HSE06": 1.39, "screened hybrid": 1.74, "r²SCAN+rVV10": 1.25, "rev-vdW-DF2": 1.0, "r²SCAN+rVV10 with spin–orbit coupling": 1.18, "r²SCAN+rVV10 in the large cell": 1.23}}, {"transition": "(0/-1)", "from_the_vacuum_eV": {"HSE06": -3.82, "screened hybrid": -3.92, "r²SCAN+rVV10": -4.01, "rev-vdW-DF2": -3.91, "r²SCAN+rVV10 with spin–orbit coupling": -4.02, "r²SCAN+rVV10 in the large cell": -4.08}, "above_the_valence_band_eV": {"HSE06": 0.95, "screened hybrid": 1.16, "r²SCAN+rVV10": 0.64, "rev-vdW-DF2": 0.63, "r²SCAN+rVV10 with spin–orbit coupling": 0.62, "r²SCAN+rVV10 in the large cell": 0.57}, "below_the_conduction_band_eV": {"HSE06": 0.65, "screened hybrid": 1.03, "r²SCAN+rVV10": 0.74, "rev-vdW-DF2": 0.39, "r²SCAN+rVV10 with spin–orbit coupling": 0.68, "r²SCAN+rVV10 in the large cell": 0.81}}, {"transition": "(-1/-2)", "from_the_vacuum_eV": {"HSE06": -3.59, "screened hybrid": -3.63, "r²SCAN+rVV10": -3.58, "rev-vdW-DF2": -3.65, "r²SCAN+rVV10 with spin–orbit coupling": -3.6, "r²SCAN+rVV10 in the large cell": -3.61}, "above_the_valence_band_eV": {"HSE06": 1.18, "screened hybrid": 1.45, "r²SCAN+rVV10": 1.07, "rev-vdW-DF2": 0.88, "r²SCAN+rVV10 with spin–orbit coupling": 1.05, "r²SCAN+rVV10 in the large cell": 1.04}, "below_the_conduction_band_eV": {"HSE06": 0.42, "screened hybrid": 0.74, "r²SCAN+rVV10": 0.31, "rev-vdW-DF2": 0.13, "r²SCAN+rVV10 with spin–orbit coupling": 0.25, "r²SCAN+rVV10 in the large cell": 0.35}}], "agreement_of_the_methods": "HSE06, r²SCAN+rVV10 and rev-vdW-DF2 agree on the sign of the formation energy from the elements, and span 0.29 eV, or 10% of the largest. HSE06, screened hybrid, r²SCAN+rVV10 and rev-vdW-DF2 agree on its charge at mid-gap, though a level lies close to there. From the vacuum, the 4 functionals' (+2/+1) levels span 0.12 eV, or 8% of HSE06's gap. From the vacuum, the 4 functionals' (+1/0) levels span 0.12 eV, or 8% of HSE06's gap. From the vacuum, the 4 functionals' (0/-1) levels span 0.19 eV, or 12% of HSE06's gap. From the vacuum, the 4 functionals' (-1/-2) levels span 0.07 eV, or 4% of HSE06's gap.", "states": [{"charge": 2, "method": "HSE06", "net_spin_μB": 0, "structure": "One Si lies 0.46 Å inwards and 0.49 Å sideways from a site of Se, with 1 Se at 2.40 Å and 3 Sn at 2.71, 2.73 and 2.75 Å. Of the host's atoms, these have drawn together: Se–Sn from 3.37 to 2.68 Å, Se–Sn from 3.37 to 2.88 Å and Se–Sn from 3.37 to 2.89 Å. Of the host's atoms, these have drawn apart: Se–Sn from 2.82 to 3.79 Å and Se–Sn from 2.82 to 3.95 Å. The sheet bends by 0.4 Å across the cell.", "Bader_charges_e": ["Si +0.07"], "one_electron_levels_in_the_gap_eV": {"HSE06": ["1.35: empty, 49% on Sn, 38% on Se, 13% on Si"], "r²SCAN+rVV10 with spin–orbit coupling": ["0.95 (×2): empty"]}, "charge_correction_eV": 1.7, "nearest_atoms": ["Si 0.00 0.00 0.56", "Se 1.33 1.49 -0.78", "Sn -2.30 1.42 0.52", "Sn 1.93 1.39 1.89", "Sn -0.32 -1.05 -1.97", "Sn 1.79 -3.06 1.29", "Sn -2.32 -3.08 1.11", "Se 1.85 -2.71 -1.37", "Se -2.32 1.99 -2.01", "Se 3.94 -0.42 1.33", "Se -4.29 -0.32 0.89", "Se -0.21 4.11 1.07"]}, {"charge": 1, "method": "HSE06", "net_spin_μB": 1, "structure": "One Si lies 0.55 Å inwards and 0.46 Å sideways from a site of Se, with 1 Se at 2.43 Å and 3 Sn at 2.69, 2.72 and 2.75 Å. Of the host's atoms, these have drawn together: Se–Sn from 3.37 to 2.89 Å. Of the host's atoms, these have drawn apart: Se–Sn from 2.82 to 3.74 Å. The sheet bends by 0.3 Å across the cell.", "largest_moments_μB": ["Sn 0.30", "Si 0.21"], "Bader_charges_e": ["Si -0.08"], "one_electron_levels_in_the_gap_eV": {"HSE06": ["0.79: down, empty, 48% on Sn, 32% on Se, 20% on Si"], "r²SCAN+rVV10 with spin–orbit coupling": ["0.53: empty"]}, "charge_correction_eV": 0.43, "nearest_atoms": ["Si 0.00 0.00 0.59", "Se 1.30 1.57 -0.73", "Sn -2.28 1.50 0.96", "Sn 1.89 1.39 1.93", "Sn -0.39 -0.93 -1.93", "Sn 1.69 -2.88 1.19", "Sn -2.40 -2.95 1.13", "Se 1.80 -2.61 -1.48", "Se -2.47 2.10 -1.60", "Se 3.91 -0.36 1.30", "Se -4.41 -0.26 1.01"], "next_states_found": [{"higher_by_eV": {"HSE06": 0.01}, "net_spin_μB": 1, "structure": "One Si lies 0.99 Å inwards and 0.78 Å sideways from a site of Se, with 1 Se at 2.40 Å and 2 Sn at 2.67 and 2.75 Å. From it, that site's other neighbours are 1 Sn at 3.96 Å. Of the host's atoms, these have drawn together: Se–Sn from 3.37 to 2.82 Å and Se–Sn from 3.37 to 2.83 Å. Of the host's atoms, these have drawn apart: Se–Sn from 2.82 to 3.29 Å and Se–Sn from 2.82 to 3.41 Å. The sheet bends by 0.2 Å across the cell."}, {"higher_by_eV": {"HSE06": 0.53}, "net_spin_μB": 3, "structure": "One Si lies 0.17 Å sideways from a site of Se, with 3 Sn at 2.73 and 2.78 (×2) Å. The sheet bends by 0.3 Å across the cell."}]}, {"charge": 0, "method": "HSE06", "net_spin_μB": 0, "structure": "One Si lies 0.76 Å inwards and 0.94 Å sideways from a site of Se, with 1 Se at 2.45 Å and 4 Sn at 2.69, 2.72, 2.74 and 2.85 Å. From it, that site's other neighbours are 1 Sn at 3.99 Å. Of the host's atoms, these have drawn together: Se–Sn from 3.37 to 2.79 Å, Se–Sn from 3.37 to 2.80 Å, Se–Sn from 3.37 to 2.87 Å, Se–Sn from 3.37 to 2.88 Å and Se–Sn from 3.37 to 2.89 Å, among others. Of the host's atoms, these have drawn apart: Se–Sn from 2.82 to 3.29 Å, Se–Sn from 2.82 to 3.30 Å, Se–Sn from 2.82 to 3.35 Å, Se–Sn from 2.82 to 3.45 Å and Se–Sn from 2.82 to 3.53 Å. The sheet bends by 0.2 Å across the cell.", "Bader_charges_e": ["Si -0.26"], "one_electron_levels_in_the_gap_eV": {"HSE06": [], "r²SCAN+rVV10 with spin–orbit coupling": []}, "nearest_atoms": ["Si 0.00 0.00 0.46", "Se 1.43 -1.48 -0.87", "Sn 1.33 2.18 1.37", "Sn -1.03 0.49 -1.97", "Sn -2.33 -1.49 1.15", "Sn 1.29 -2.02 1.79", "Sn -2.90 2.65 1.17", "Se 1.54 2.88 -1.26", "Se 3.63 0.67 1.34", "Se -2.91 -1.52 -1.49", "Se -2.60 2.74 -1.48", "Se -0.77 -3.78 1.31", "Sn 3.60 0.28 -1.31"], "next_states_found": [{"higher_by_eV": {"HSE06": 0.07}, "net_spin_μB": 0, "structure": "One Si lies 0.49 Å inwards and 0.34 Å sideways from a site of Se, with 1 Se at 2.49 Å and 3 Sn at 2.67, 2.69 and 2.76 Å. Of the host's atoms, these have drawn together: Se–Sn from 3.37 to 2.91 Å. Of the host's atoms, these have drawn apart: Se–Sn from 2.82 to 3.76 Å. The sheet bends by 0.3 Å across the cell."}, {"higher_by_eV": {"HSE06": 0.23}, "net_spin_μB": 0, "structure": "One Si lies 0.39 Å inwards from a site of Se, with 3 Sn at 2.68 and 2.73 (×2) Å. The sheet bends by 0.3 Å across the cell."}]}, {"charge": -1, "method": "HSE06", "net_spin_μB": 1, "structure": "One Si lies 0.19 Å inwards and 0.12 Å sideways from a site of Se, with 5 Sn at 2.65, 2.73 (×2) and 2.95 (×2) Å. The sheet bends by 0.2 Å across the cell.", "largest_moments_μB": ["Si 0.32", "Sn 0.24", "Sn 0.08", "Sn 0.08"], "Bader_charges_e": ["Si -0.65"], "one_electron_levels_in_the_gap_eV": {"HSE06": ["0.25: up, filled, 43% on Se, 41% on Sn, 17% on Si", "1.00: down, empty, 47% on Sn, 27% on Si, 25% on Se"], "r²SCAN+rVV10 with spin–orbit coupling": ["0.07: filled", "0.25: filled", "0.75: empty"]}, "charge_correction_eV": 0.44, "nearest_atoms": ["Si 0.00 0.00 1.02", "Sn -2.02 1.75 1.58", "Sn 2.02 1.75 1.58", "Sn 0.00 -0.38 -1.61", "Sn 1.88 -2.27 1.21", "Sn -1.88 -2.27 1.21", "Se 2.09 2.34 -1.07", "Se -2.09 2.34 -1.07", "Se 2.13 -2.16 -1.46", "Se -2.13 -2.16 -1.46"]}, {"charge": -2, "method": "HSE06", "net_spin_μB": 0, "structure": "One Si lies 0.46 Å inwards and 0.21 Å sideways from a site of Se, with 5 Sn at 2.63, 2.73 (×2) and 2.85 (×2) Å. Of the host's atoms, these have drawn apart: Se–Sn from 2.82 to 3.42 Å (×2).", "Bader_charges_e": ["Si -0.71"], "one_electron_levels_in_the_gap_eV": {"HSE06": ["0.33: filled, 55% on Sn, 26% on Se, 20% on Si"], "r²SCAN+rVV10 with spin–orbit coupling": ["0.33 (×2): filled"]}, "charge_correction_eV": 1.79, "nearest_atoms": ["Si 0.00 0.00 0.82", "Sn 1.94 1.76 1.57", "Sn -1.94 1.76 1.57", "Sn 0.00 -0.30 -1.79", "Sn 1.80 -2.11 1.51", "Sn -1.80 -2.11 1.51", "Se -2.14 -2.11 -1.17", "Se 2.14 -2.11 -1.17", "Se -2.10 2.39 -1.06", "Se 2.10 2.40 -1.06"], "next_states_found": [{"higher_by_eV": {"HSE06": 0.06}, "net_spin_μB": 0, "structure": "One Si lies 0.27 Å outwards and 0.24 Å sideways from a site of Se, with 5 Sn at 2.68, 2.73 (×2) and 2.83 (×2) Å. Of the host's atoms, these have drawn apart: Se–Sn from 2.82 to 3.33 Å (×2)."}]}], "lowest_neutral_shapes_of_the_search": [{"method": "r²SCAN+rVV10, roughly, in the small cell", "above_the_lowest_eV": 0.0, "net_spin_μB": 0, "structure": "One Si lies 0.55 Å inwards and 0.37 Å sideways from a site of Se, with 1 Se at 2.48 Å and 3 Sn at 2.67, 2.69 and 2.77 Å. Of the host's atoms, these have drawn together: Se–Sn from 3.36 to 2.93 Å. Of the host's atoms, these have drawn apart: Se–Sn from 2.81 to 3.62 Å. The sheet bends by 0.2 Å across the cell."}, {"method": "r²SCAN+rVV10, roughly, in the small cell", "above_the_lowest_eV": 0.14, "net_spin_μB": 0, "structure": "One Si lies 0.42 Å inwards and 0.64 Å sideways from a site of Se, with 1 Se at 2.50 Å and 5 Sn at 2.75 (×2), 2.89, 2.91 and 2.99 Å. Around a taken site of Se, Sn–Sn has closed from 4.23 to 3.54 Å. Of the host's atoms, these have drawn together: Se–Sn from 3.36 to 2.91 Å. Of the host's atoms, these have drawn apart: Se–Sn from 2.81 to 3.38 Å. The sheet bends by 0.2 Å across the cell."}, {"method": "r²SCAN+rVV10, roughly, in the small cell", "above_the_lowest_eV": 0.14, "net_spin_μB": 0, "structure": "One Si lies 0.60 Å inwards and 0.74 Å sideways from a site of Se, with 1 Se at 2.46 Å and 4 Sn at 2.68, 2.72, 2.80 and 2.87 Å. From it, that site's other neighbours are 1 Sn at 3.72 Å. Of the host's atoms, these have drawn together: Se–Sn from 3.36 to 2.87 Å and Se–Sn from 3.36 to 2.92 Å. Of the host's atoms, these have drawn apart: Se–Sn from 2.81 to 3.54 Å. The sheet bends by 0.2 Å across the cell."}, {"method": "r²SCAN+rVV10, roughly, in the small cell", "above_the_lowest_eV": 0.15, "net_spin_μB": 0, "structure": "One Si lies 0.36 Å inwards and 0.08 Å sideways from a site of Se, with 4 Sn at 2.68, 2.75 (×2) and 2.90 Å. The sheet bends by 0.3 Å across the cell."}], "run_times": ["r²SCAN+rVV10 single point in our DFT code (48 atoms): 23 s on 4 vCPUs (AMD EPYC).", "r²SCAN+rVV10 rough relaxations of the search, up to eight in turn, in our DFT code, 19 runs (48 atoms): 80 to 2,269 s each on 4 vCPUs (AMD EPYC 9755).", "relaxations with a learned potential, and not DFT (48 atoms): 3 s on one shared H100.", "r²SCAN+rVV10 single point in our DFT code, 7 runs (100 atoms): 43 to 211 s each on 16 vCPUs (AMD EPYC, AMD EPYC 9755, Intel Xeon 6975P-C).", "r²SCAN+rVV10 relaxation in our DFT code, 17 runs (100 atoms): 120 to 479 s each on 16 vCPUs (AMD EPYC 9755, Intel Xeon 6975P-C).", "HSE06 single point in our DFT code (100 atoms): 12 s on one H200.", "HSE06 relaxation in our DFT code, 20 runs (100 atoms): 15 to 49 s each on one H100.", "HSE06 search for a lower electronic state in our DFT code, 8 runs (100 atoms): 32 to 48 s each on one H100.", "r²SCAN+rVV10 search for a lower electronic state in our DFT code, 8 runs (100 atoms): 279 to 473 s each on 16 vCPUs (AMD EPYC 9755, Intel Xeon 6975P-C, Intel Xeon Platinum 8488C).", "screened hybrid single point in our DFT code (100 atoms): 36 s on one H200.", "screened hybrid single point with a search for a lower electronic state in our DFT code, 5 runs (100 atoms): 52 to 121 s each on one H100.", "rev-vdW-DF2 single point in our DFT code (100 atoms): 33 s on 16 vCPUs (AMD EPYC).", "rev-vdW-DF2 relaxation with a search for a lower electronic state in our DFT code, 5 runs (100 atoms): 159 to 415 s each on 16 vCPUs (AMD EPYC 9755, Intel Xeon Platinum 8488C).", "r²SCAN+rVV10 spin–orbit single point in our DFT code (100 atoms): 15 s on one H200.", "r²SCAN+rVV10 spin–orbit single point with a search for a lower electronic state in our DFT code, 5 runs (100 atoms): 13 to 41 s each on one H100.", "r²SCAN+rVV10 single point in our DFT code (196 atoms): 20 s on one H100.", "r²SCAN+rVV10 relaxation in our DFT code, 5 runs (196 atoms): 22 to 38 s each on one H100."]}